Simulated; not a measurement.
{"formula": "Rb2S3", "space_group": "Cmc2_1", "property": "phonon spectrum", "method": {"name": "harmonic phonons by finite displacements in r²SCAN+rVV10", "program": "The DFT code for the forces and phonopy 4.13 for the interpolation, with our own scripts for the force constants and sums", "known_error": "In our tests of r²SCAN on insulators without moments, the highest optical frequency at Γ, without any longitudinal shift, was typically 1.3% from the measured one (91 crystals) and the entropy at 298 K 1.2% (62), with nine in ten within about 6 and 4%, but one soft polar mode was 30% too low."}, "notes": ["The force constants are from frozen waves at 6 distinct wavevectors, on a superlattice that is at least 12 Å across.", "The LO–TO splitting is from Born charges and ε∞ found by perturbation theory with r²SCAN.", "The optical frequencies at Γ are without the shift of the longitudinal modes.", "The sums over the modes are given whether or not the crystal survives to each temperature, and leave out anharmonicity and thermal expansion.", "An instability between the calculated wavevectors could be missed, as could a weak one to a uniform strain.", "The Debye temperature is that of a Debye spectrum with the same mean frequency, and can lie far from the usual one, which rests on the sound waves.", "The dispersion's lines are in the reciprocal axes of the conventional cell, and run from Γ up to the wave that doubles the primitive cell. A point with * is interpolated, which is least sure for the lowest branches, and can make a real mode imaginary. At ζ = 0 the longitudinal modes have their shift for that direction.", "Wavevectors q are in the reciprocal axes of the conventional cell. After ≡ comes the shortest equivalent one.", "The remaining notes are on the crystal's structure and ground state.", "The gap in r²SCAN+rVV10 is typically 20 to 30% too narrow, by our tests."], "caution": "The crystal's structure or ground state is in some doubt; see the notes after the results.", "values": {"has_imaginary_modes": false, "highest_frequency_cm-1": 466, "optical_frequencies_at_gamma_cm-1": [45, 48, 53, 61, 74, 76, 79, 80, 83, 87, 88, 107, 118, 118, 125, 146, 148, 150, 155, 166, 181, 240, 242, 447, 448, 460, 463], "highest_longitudinal_frequency_at_gamma_cm-1": 466, "frequencies_at_zone_boundary_cm-1": {"q = (1/2, 1/2, 0)": [32, 45, 52, 52, 56, 59, 70, 70, 74, 77, 87, 88, 94, 95, 108, 109, 125, 128, 137, 143, 155, 157, 173, 174, 239, 241, 452, 455, 460, 462], "q = (0, 0, 1/2)": [35, 35, 40, 40, 54, 54, 57, 57, 71, 71, 83, 83, 86, 86, 122, 122, 126, 126, 149, 149, 153, 153, 173, 173, 242, 242, 447, 447, 462, 462], "q = (1/2, 1/2, 1/2)": [43, 43, 50, 50, 61, 61, 67, 67, 76, 76, 90, 90, 93, 93, 108, 108, 127, 127, 138, 138, 156, 156, 174, 174, 240, 240, 453, 453, 459, 459], "q = (1, 0, 0) ≡ (0, 1, 0)": [50, 51, 53, 54, 62, 64, 68, 70, 70, 80, 83, 89, 100, 106, 109, 114, 115, 120, 142, 143, 144, 149, 170, 181, 240, 248, 446, 450, 460, 462], "q = (1, 0, 1/2) ≡ (0, 1, 1/2)": [52, 52, 53, 53, 62, 62, 73, 73, 79, 79, 79, 79, 106, 106, 113, 113, 119, 119, 139, 139, 146, 146, 177, 177, 243, 243, 448, 448, 461, 461]}, "dispersion_cm-1": {"(ζ, 0, 0)": {"ζ = 0": [0, 0, 0, 45, 48, 53, 61, 74, 75, 79, 83, 87, 88, 96, 107, 118, 118, 128, 146, 148, 150, 162, 166, 181, 241, 242, 448, 460, 463, 466], "ζ = 1/2*": [42, 44, 53, 54, 58, 59, 67, 68, 73, 76, 82, 87, 93, 100, 107, 110, 125, 129, 137, 140, 153, 158, 173, 175, 238, 243, 451, 455, 459, 464], "ζ = 1": [50, 51, 53, 54, 62, 64, 68, 70, 70, 80, 83, 89, 100, 106, 109, 114, 115, 120, 142, 143, 144, 149, 170, 181, 240, 248, 446, 450, 460, 462]}, "(0, ζ, 0)": {"ζ = 0": [0, 0, 0, 45, 48, 53, 61, 74, 76, 79, 80, 85, 88, 89, 107, 118, 118, 125, 146, 150, 155, 166, 180, 181, 241, 243, 447, 448, 461, 463], "ζ = 1/2*": [27, 32, 47, 50, 60, 66, 67, 71, 76, 76, 79, 86, 86, 95, 107, 116, 118, 124, 142, 146, 152, 163, 172, 181, 240, 245, 446, 449, 460, 463], "ζ = 1": [50, 51, 53, 54, 62, 64, 68, 70, 70, 80, 83, 89, 100, 106, 109, 114, 115, 120, 142, 143, 144, 149, 170, 181, 240, 248, 446, 450, 460, 462]}, "(0, 0, ζ)": {"ζ = 0": [0, 0, 0, 45, 48, 53, 61, 75, 75, 79, 80, 83, 87, 88, 118, 118, 125, 134, 147, 148, 150, 155, 167, 181, 242, 242, 447, 448, 460, 465], "ζ = 1/4*": [19, 22, 31, 44, 48, 53, 57, 70, 71, 80, 81, 83, 86, 86, 119, 120, 124, 132, 148, 149, 151, 154, 168, 179, 242, 242, 447, 448, 460, 464], "ζ = 1/2": [35, 35, 40, 40, 54, 54, 57, 57, 71, 71, 83, 83, 86, 86, 122, 122, 126, 126, 149, 149, 153, 153, 173, 173, 242, 242, 447, 447, 462, 462]}}, "density_of_states": {"bin_width_cm-1": 25, "percent_of_modes": [1, 8, 21, 16, 11, 10, 10, 3, 0, 7, 0, 0, 0, 0, 0, 0, 0, 3, 11]}, "mean_frequency_cm-1": 155, "mean_frequency_by_element_cm-1": {"Rb": 76, "S": 208}, "debye_temperature_of_the_mean_frequency_K": 298, "widest_gap_cm-1": 198, "branch_groups": [{"branches": 24, "range_cm-1": [0, 181], "kinetic_energy_percent": {"S": 50, "Rb": 50}}, {"branches": 2, "range_cm-1": [238, 248], "kinetic_energy_percent": {"S": 99}}, {"branches": 4, "range_cm-1": [446, 466], "kinetic_energy_percent": {"S": 100}}], "zero_point_energy_meV_per_atom": 28.9, "vibrational_free_energy_meV_per_atom": {"50 K": 28, "100 K": 21, "200 K": -4, "298 K": -41, "600 K": -195, "1000 K": -458}, "vibrational_entropy_J_per_K_mol_atoms": {"50 K": 7.1, "100 K": 17.2, "200 K": 30.9, "298 K": 39.9, "600 K": 56.7, "1000 K": 69.3}, "isochoric_heat_capacity_J_per_K_mol_atoms": {"50 K": 11.2, "100 K": 17.5, "200 K": 21.8, "298 K": 23.3, "600 K": 24.5, "1000 K": 24.8}, "isochoric_specific_heat_at_298_K_J_per_g_K": 0.436, "mean_on_site_force_constant_N_per_m": {"Rb": 35, "S": 119}, "rms_displacement_along_one_axis_at_298_K_Å": {"Rb": 0.158, "S": 0.15}, "rms_displacement_along_one_axis_at_0_K_Å": {"Rb": 0.055, "S": 0.063}, "rms_displacement_by_axis_at_298_K_Å": {"Rb": {"a": 0.164, "b": 0.147, "c": 0.162}, "S": {"a": 0.14, "b": 0.155, "c": 0.156}}}, "structure": {"cell": {"a": 7.449, "b": 10.387, "c": 7.616}, "sites": [["Rb", "4a", 0, 0.0733, 0], ["Rb", "4a", 0, 0.3957, 0.2258], ["S", "4a", 0, 0.2949, 0.6869], ["S", "8b", 0.2248, 0.3383, 0.8406]], "relaxed_in": "r²SCAN+rVV10", "starting_structure": "a measured one from the Crystallography Open Database"}, "ground_state": {"method": "r²SCAN+rVV10", "program": "dft", "energy_above_hull_meV_per_atom": 0, "magnetic_order": "none"}, "notes_on_the_results": {"notes": ["The zone's boundary is listed only where a wave doubles the cell. The softest mode there has 68% of its kinetic energy on Rb and 32% on S.", "The remaining notes are on the crystal's structure and ground state.", "Learned potentials relaxed some other structures of this formula and put them higher, and DFT didn't calculate them, so one may still be lower."]}, "run_times": {"this_property": ["r²SCAN+rVV10 single point (10 atoms, 128 k-points): 28 s on 4 vCPUs (AMD EPYC).", "r²SCAN+rVV10 single point, 75 runs: from 9 s (10 atoms, 128 k-points) to 23 s (20 atoms, 64 k-points) on 16 vCPUs, summing to 21 min.", "r²SCAN DFPT permittivity and Born charges with their ground state (10 atoms, 60 k-points, further k-points of its own for the field's response): 21 s on 16 vCPUs (AMD EPYC).", "phonopy, phonon spectrum and thermal properties from given force constants (10 atoms): 2 s on 4 vCPUs (Intel Xeon).", "phonopy, phonon density of states from given force constants (10 atoms): 2 s on 4 vCPUs (Intel Xeon).", "phonopy, phonon dispersion from given force constants (10 atoms): 1 s on 4 vCPUs (Intel Xeon).", "Together these used 5.7 vCPU-hours."]}}